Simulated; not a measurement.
{"formula": "Ga4As3P", "space_group": "P-43m", "property": "point defect", "of": {"defect": "O on P's site"}, "method": {"name": "DD-RSH-CAM supercell at one k-point, with the atoms held where r²SCAN left them after a search in PBEsol, and corrected for its size", "program": "VASP 6.6.1, with our DFT code for the band gap and the permittivities, and pydefect 0.10.1 for the correction", "known_error": "Seventeen donors' levels were 0.19 eV from measured ones on average, but the six deeper than 0.1 eV were 0.4 off and the worst 1.7."}, "notes": ["VASP then ran DD-RSH-CAM on four of the defect's structures and on the perfect cell, with the atoms held. Those are the states that were stable in r²SCAN or might become so, and the hybrid hasn't tested any other charge. The valence-band top is the perfect cell's highest level, moved by r²SCAN's step from its k-point to the true top, and the gap of 1.8 eV is DD-RSH-CAM's by our DFT code. DD-RSH-CAM's share of exact exchange falls from 100% at short range to 9% at long range, which is the inverse of the crystal's electronic permittivity, and is half way between at 0.4 Å.", "Only the nearest neighbours are listed, so longer bonds may be left out.", "The remaining notes are on the crystal's structure and ground state.", "The gap in r²SCAN is typically 20 to 30% too narrow, by our tests."], "structure": {"cell": {"a": 5.611}, "sites": [["Ga", "4e", 0.2457, 0.2457, 0.2457], ["As", "3c", 0, 0.5, 0.5], ["P", "1a", 0, 0, 0]], "relaxed_in": "r²SCAN", "starting_structure": "an ordered model of a disordered alloy, made by putting other elements into a structure from the Materials Project or the Crystallography Open Database and relaxing it with the learned potential PET-OMat"}, "values": {"host_band_gap_eV": 1.82, "stable_charges": [1, -1], "transition_levels": [{"charges": "+1/-1", "above_valence_band_eV": 1.16, "below_conduction_band_eV": 0.65}]}, "ground_state": {"method": "r²SCAN", "program": "our DFT code", "energy_above_hull_meV_per_atom": 5, "magnetic_order": "none"}, "notes_on_the_results": {"notes": ["Charges from +1 to −3 were calculated, in a supercell of 48 atoms whose images lie 9.7 Å apart. There, at one mean-value k-point, away from Γ, VASP relaxed 16 defect structures with PBEsol, and then, with r²SCAN, the best at each charge that the defect held. A relaxation stops, often at its first step in the second functional, once it is predicted to gain under 4 meV more in the first or 8 meV in the second, and that gain is counted. One that runs out of steps may have up to 50 meV left. The size correction (after Kumagai and Oba) uses a static permittivity of 12.9.", "As the Fermi level rises through the gap, the defect's charge goes from +1 to −1. (+1/−1) lies 1.16 eV above the valence-band top and 0.65 eV below the conduction-band bottom. It takes more than one electron at once (negative U), and there the charge 0 lies 0.19 eV higher.", "Counting from the valence-band top, the study from r²SCAN's energies, in HSE06's gap of 1.7 eV, has (+1/−1) at 1.02 eV. That puts (+1/−1) 0.65 eV below HSE06's conduction-band bottom.", "At a charge of +1, it has 3 Ga at 2.03 Å, where P had 4 Ga at 2.39 Å, and lies 0.4 Å off the site. At a charge of −1, it has 3 Ga at 1.95 to 2.04 Å, where P had 4 Ga at 2.39 Å, and lies 0.8 Å off the site, and one Ga atom has moved 1.0 Å towards the defect's site."]}, "run_times": {"this_property": ["Our DFT code, r²SCAN DFPT permittivity and Born charges with their ground state (8 atoms, 128 k-points, 432-point k-mesh for the density and further k-points of its own for the field's response): 2.8 min on 4 vCPUs (AMD EPYC).", "Our DFT code, RPA@r²SCAN dielectric matrix at one q-point with its ground state (8 atoms, 4 k-points, 737 empty bands, 150 eV screening cutoff): 5 s on 16 vCPUs (AMD EPYC).", "Our DFT code, DD-RSH-CAM single point (8 atoms, 5×5×5 k-mesh): 23 s on 16 vCPUs (AMD EPYC).", "Our DFT code, DD-RSH-CAM's screened stand-in single point with band energies (8 atoms, 5×5×5 k-mesh, bands at 2 k-points): 46 s on 16 vCPUs (AMD EPYC).", "Our DFT code, r²SCAN single point (8 atoms, 54 k-points): 6 s on 4 vCPUs (AMD EPYC).", "Our DFT code, HSE06 single point with band energies (8 atoms, 5×5×5 k-mesh, bands at 2 k-points): 35 s on 16 vCPUs (AMD EPYC).", "Our DFT code, r²SCAN single point with band energies (8 atoms, 5×5×5 k-mesh, bands at 4 k-points): 7 s on 4 vCPUs (AMD EPYC).", "Our DFT code, r²SCAN DFPT Γ-point phonons, permittivity and Born charges with their ground state (8 atoms, 128 k-points, 432-point k-mesh for the density and further k-points of its own for the field's response): 66 s on 16 vCPUs (AMD EPYC).", "pydefect, finite-size charge corrections, 20 runs: 2 s each on 4 vCPUs, summing to 40 s.", "Its runs, timed or not, include those on the perfect crystal, and the semilocal search for the defect's structures."]}}